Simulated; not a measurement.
{"series": "Ions by the loss of O from Ir(O)X3, in the gas", "what_changes": "the ligand X", "about": "These values are gathered from the members' own records, and the series may have further members that aren't given here. A pair of members is compared in the methods that have both. The methods disagree on it if two put it in opposite orders, each by more than any stated margin, and it's otherwise too close to tell if one is within that margin. Signs are counted likewise. A percentage is null where the mean size is within the margin. Agreement between methods doesn't show that they're right.", "quantities": [{"quantity": "the threshold at 0 K of dissociative attachment, with the electron on what is lost, in eV", "methods_and_checks": ["A threshold is the least energy that an electron has to bring for the parts at rest, with no barrier or resonance calculated, and a negative one means that the step gives out energy. Single points in PySCF, in a triple-zeta basis with diffuse functions (quadruple zeta for CCSD(T)), on ωB97X-D3(BJ) structures, with a shared spin–orbit shift and, unless the value is vertical, zero-point energy. A member may never have been made. Each ion has the lowest form that any start reached. Other isomers weren't searched for, and may lie lower. Thresholds of attachment aren't checked against measurements."], "members": [{"member": "e⁻ + IrOF3 → IrF3 + O⁻ (X = F)", "note": "ωB97M-V is 0.50 eV from CCSD(T) for this value, so the main value is unsure. CCSD(T) is unsure, since its triples move it by 0.67 eV for this value.", "ωB97M-V": 2.23, "PBE0-D3(BJ)": 2.49, "r²SCAN-D4": 2.94, "B2GP-PLYP-D3(BJ)": 2.99, "CCSD(T)": 2.73}, {"member": "e⁻ + IrOCl3 → IrCl3 + O⁻ (X = Cl)", "note": "ωB97M-V is 0.38 eV from CCSD(T) for this value, so the main value is unsure.", "ωB97M-V": 2.19, "PBE0-D3(BJ)": 2.39, "r²SCAN-D4": 2.68, "B2GP-PLYP-D3(BJ)": 2.87, "CCSD(T)": 2.57}, {"member": "e⁻ + IrOBr3 → IrBr3 + O⁻ (X = Br)", "note": "ωB97M-V is 0.39 eV from CCSD(T) for this value, so the main value is unsure.", "ωB97M-V": 2.33, "PBE0-D3(BJ)": 2.54, "r²SCAN-D4": 2.83, "B2GP-PLYP-D3(BJ)": 3.06, "CCSD(T)": 2.72}], "agreement": {"margin": 0.05, "all methods": {"on_each_member's_sign": {"agree": 3, "disagree": 0}, "on_each_pair's_order": {"agree": 1, "disagree": 1, "too_close_to_tell": 1}}, "PBE0-D3(BJ) against ωB97M-V": {"on_each_member's_sign": {"agree": 3, "disagree": 0}, "on_each_pair's_order": {"agree": 1, "disagree": 0, "too_close_to_tell": 2}, "mean_difference": 0.223, "mean_absolute_difference_as_percent_of_the_mean_size": 9.9, "mean_absolute_difference_in_changes_between_members_as_percent_of_their_mean_size": 42.9}, "r²SCAN-D4 against ωB97M-V": {"on_each_member's_sign": {"agree": 3, "disagree": 0}, "on_each_pair's_order": {"agree": 1, "disagree": 1, "too_close_to_tell": 1}, "mean_difference": 0.567, "mean_absolute_difference_as_percent_of_the_mean_size": 25.2, "mean_absolute_difference_in_changes_between_members_as_percent_of_their_mean_size": 157.1}, "B2GP-PLYP-D3(BJ) against ωB97M-V": {"on_each_member's_sign": {"agree": 3, "disagree": 0}, "on_each_pair's_order": {"agree": 2, "disagree": 0, "too_close_to_tell": 1}, "mean_difference": 0.723, "mean_absolute_difference_as_percent_of_the_mean_size": 32.1, "mean_absolute_difference_in_changes_between_members_as_percent_of_their_mean_size": 57.1}, "CCSD(T) against ωB97M-V": {"on_each_member's_sign": {"agree": 3, "disagree": 0}, "on_each_pair's_order": {"agree": 1, "disagree": 0, "too_close_to_tell": 2}, "mean_difference": 0.423, "mean_absolute_difference_as_percent_of_the_mean_size": 18.8, "mean_absolute_difference_in_changes_between_members_as_percent_of_their_mean_size": 85.7}}}, {"quantity": "the threshold at 0 K of dissociative ionisation, in eV", "methods_and_checks": ["A threshold is the least energy that an electron has to bring for the parts at rest, with no barrier or resonance calculated, and a negative one means that the step gives out energy. Single points in PySCF, in a triple-zeta basis with diffuse functions (quadruple zeta for CCSD(T)), on ωB97X-D3(BJ) structures, with a shared spin–orbit shift and, unless the value is vertical, zero-point energy. A member may never have been made. Each ion has the lowest form that any start reached. Other isomers weren't searched for, and may lie lower. The check that follows covers only the members that are marked as within it. On 16 measured thresholds of dissociative ionisation (of halomethanes, three hydrides and three carbonyls), ωB97M-V is off by a mean of 0.25 eV (2.1%), which passes the limit of 3% that was set beforehand, as do its trends."], "members": [{"member": "e⁻ + IrOF3 → IrF3⁺ + O + 2 e⁻ (X = F)", "note": "The methods disagree on the spin of IrF3⁺: the quartet is lower in PBE0-D3(BJ) and r²SCAN-D4, by up to 0.18 eV. The relaxed IrF3⁺ is taken as the doublet in every method. ωB97M-V is 0.41 eV from CCSD(T) for this value, so the main value is unsure. Its own record has more doubts.", "ωB97M-V": 14.54, "PBE0-D3(BJ)": 14.6, "r²SCAN-D4": 15.06, "B2GP-PLYP-D3(BJ)": 15.1, "CCSD(T)": 14.95}, {"member": "e⁻ + IrOCl3 → IrCl3⁺ + O + 2 e⁻ (X = Cl)", "note": "The quartet of IrCl3⁺ lies too close to its doublet to be sure of its spin.", "ωB97M-V": 13.24, "PBE0-D3(BJ)": 13.14, "r²SCAN-D4": 13.36, "B2GP-PLYP-D3(BJ)": 13.5, "CCSD(T)": 13.39}, {"member": "e⁻ + IrOBr3 → IrBr3⁺ + O + 2 e⁻ (X = Br)", "note": "The methods disagree on the spin of IrBr3⁺: the doublet is lower in B2GP-PLYP-D3(BJ), by up to 0.03 eV. The relaxed IrBr3⁺ is taken as the quartet in every method.", "ωB97M-V": 13.08, "PBE0-D3(BJ)": 12.91, "r²SCAN-D4": 13.12, "B2GP-PLYP-D3(BJ)": 13.34, "CCSD(T)": 13.25}], "agreement": {"margin": 0.05, "all methods": {"on_each_member's_sign": {"agree": 3, "disagree": 0}, "on_each_pair's_order": {"agree": 3, "disagree": 0}}, "PBE0-D3(BJ) against ωB97M-V": {"on_each_member's_sign": {"agree": 3, "disagree": 0}, "on_each_pair's_order": {"agree": 3, "disagree": 0}, "mean_difference": -0.07, "mean_absolute_difference_as_percent_of_the_mean_size": 0.8, "mean_absolute_difference_in_changes_between_members_as_percent_of_their_mean_size": 15.8}, "r²SCAN-D4 against ωB97M-V": {"on_each_member's_sign": {"agree": 3, "disagree": 0}, "on_each_pair's_order": {"agree": 3, "disagree": 0}, "mean_difference": 0.227, "mean_absolute_difference_as_percent_of_the_mean_size": 1.7, "mean_absolute_difference_in_changes_between_members_as_percent_of_their_mean_size": 32.9}, "B2GP-PLYP-D3(BJ) against ωB97M-V": {"on_each_member's_sign": {"agree": 3, "disagree": 0}, "on_each_pair's_order": {"agree": 3, "disagree": 0}, "mean_difference": 0.36, "mean_absolute_difference_as_percent_of_the_mean_size": 2.6, "mean_absolute_difference_in_changes_between_members_as_percent_of_their_mean_size": 20.5}, "CCSD(T) against ωB97M-V": {"on_each_member's_sign": {"agree": 3, "disagree": 0}, "on_each_pair's_order": {"agree": 3, "disagree": 0}, "mean_difference": 0.243, "mean_absolute_difference_as_percent_of_the_mean_size": 1.8, "mean_absolute_difference_in_changes_between_members_as_percent_of_their_mean_size": 17.8}}}, {"quantity": "the threshold at 0 K of dissociative attachment, with the electron on what remains, in eV", "methods_and_checks": ["A threshold is the least energy that an electron has to bring for the parts at rest, with no barrier or resonance calculated, and a negative one means that the step gives out energy. Single points in PySCF, in a triple-zeta basis with diffuse functions (quadruple zeta for CCSD(T)), on ωB97X-D3(BJ) structures, with a shared spin–orbit shift and, unless the value is vertical, zero-point energy. A member may never have been made. Each ion has the lowest form that any start reached. Other isomers weren't searched for, and may lie lower. Thresholds of attachment aren't checked against measurements."], "members": [{"member": "e⁻ + IrOF3 → IrF3⁻ + O (X = F)", "note": "ωB97M-V is 0.36 eV from CCSD(T) for this value, so the main value is unsure. CCSD(T) is unsure, since its triples move it by 0.95 eV for this value. Its own record has more doubts.", "ωB97M-V": 0.75, "PBE0-D3(BJ)": 1.03, "r²SCAN-D4": 1.65, "B2GP-PLYP-D3(BJ)": 1.41, "CCSD(T)": 1.11}, {"member": "e⁻ + IrOCl3 → IrCl3⁻ + O (X = Cl)", "note": "ωB97M-V is 0.41 eV from CCSD(T) for this value, so the main value is unsure. CCSD(T) is unsure, since its triples move it by 0.87 eV for this value. Its own record has more doubts.", "ωB97M-V": 0.1, "PBE0-D3(BJ)": 0.49, "r²SCAN-D4": 1.07, "B2GP-PLYP-D3(BJ)": 0.88, "CCSD(T)": 0.51}, {"member": "e⁻ + IrOBr3 → IrBr3⁻ + O (X = Br)", "note": "ωB97M-V is 0.44 eV from CCSD(T) for this value, so the main value is unsure. CCSD(T) is unsure, since its triples move it by 0.89 eV for this value. Its own record has more doubts.", "ωB97M-V": 0.24, "PBE0-D3(BJ)": 0.65, "r²SCAN-D4": 1.24, "B2GP-PLYP-D3(BJ)": 1.13, "CCSD(T)": 0.67}], "agreement": {"margin": 0.05, "all methods": {"on_each_member's_sign": {"agree": 3, "disagree": 0}, "on_each_pair's_order": {"agree": 3, "disagree": 0}}, "PBE0-D3(BJ) against ωB97M-V": {"on_each_member's_sign": {"agree": 3, "disagree": 0}, "on_each_pair's_order": {"agree": 3, "disagree": 0}, "mean_difference": 0.36, "mean_absolute_difference_as_percent_of_the_mean_size": 99.1, "mean_absolute_difference_in_changes_between_members_as_percent_of_their_mean_size": 20.0}, "r²SCAN-D4 against ωB97M-V": {"on_each_member's_sign": {"agree": 3, "disagree": 0}, "on_each_pair's_order": {"agree": 3, "disagree": 0}, "mean_difference": 0.957, "mean_absolute_difference_as_percent_of_the_mean_size": 263.3, "mean_absolute_difference_in_changes_between_members_as_percent_of_their_mean_size": 15.4}, "B2GP-PLYP-D3(BJ) against ωB97M-V": {"on_each_member's_sign": {"agree": 3, "disagree": 0}, "on_each_pair's_order": {"agree": 3, "disagree": 0}, "mean_difference": 0.777, "mean_absolute_difference_as_percent_of_the_mean_size": 213.8, "mean_absolute_difference_in_changes_between_members_as_percent_of_their_mean_size": 35.4}, "CCSD(T) against ωB97M-V": {"on_each_member's_sign": {"agree": 3, "disagree": 0}, "on_each_pair's_order": {"agree": 3, "disagree": 0}, "mean_difference": 0.4, "mean_absolute_difference_as_percent_of_the_mean_size": 110.1, "mean_absolute_difference_in_changes_between_members_as_percent_of_their_mean_size": 10.8}}}]}